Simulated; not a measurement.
{"formula": "BaGe3", "space_group": "P6_3/mmc", "property": "relaxed structure and formation energy", "method": {"name": "r²SCAN", "program": "dft", "known_error": "On alloys and other crystals with few anions or none in our tests, it missed measured formation enthalpies by 0.05 eV per atom and volumes by 1.5% on average. Its competing phases and elements may have used one too. Put on one zero, their energies agreed within 0.13 meV per atom in nine of ten, but about one magnetic run in fifty ended in another state."}, "notes": ["A learned potential took the relaxation's first steps, and DFT finished it. No distortion of lower symmetry was looked for, except any that an order of spins or orbitals brings, so the crystal may be unstable against one.", "The hull is built from a list of measured and predicted phases of these elements, in the same method. Most of those were relaxed by a learned potential and then loosely by DFT, which in a few left the potential's cell as it was.", "The states at the Fermi level are averaged over about 0.1 eV.", "The formation energy is relative to bcc Ba and diamond Ge."], "values": {"formation_energy_eV_per_atom": -0.39, "energy_above_hull_meV_per_atom": 83, "cohesive_energy_eV_per_atom": 3.81, "band_gap_eV": 0.0, "states_at_fermi_level_per_eV_per_atom": 0.34, "unenhanced_sommerfeld_coefficient_mJ_per_K2_per_mol_of_atoms": 0.8, "density_g_per_cm3": 5.66, "volume_Å3_per_atom": 26.06, "magnetic_order": "none", "dimensions_of_bonding": 3, "is_polar": false, "nearest_neighbours_Å": {"Ge–Ge": 2.58, "Ba–Ge": 3.46}, "neighbours": {"Ba": "12 Ge (6 at 3.46 and 6 at 3.56 Å) [distorted anticuboctahedron]", "Ge": "6 Ge (2 at 2.58 and 4 at 2.97 Å, the nearest two 60° apart) and 4 Ba (2 at 3.46 and 2 at 3.56 Å)"}, "lowest_mixture_of_other_formulas": [{"formula": "BaGe2", "space_group": "Pnma", "share_of_atoms": 0.75, "formation_energy_eV_per_atom": -0.631, "structure_is_from": "the Materials Project"}, {"formula": "Ge", "share_of_atoms": 0.25}], "energy_above_that_mixture_meV_per_atom": 83}, "measured": ["The measured superconducting critical temperature is 3.9 K, by magnetic susceptibility, on a polycrystal (Castillo Rojas, thesis, 2016).", "Measured on BaGe3 (I4/mmm): Sommerfeld coefficient 1.58 mJ/(K² mol of atoms) (from the heat capacity, on a polycrystal).", "Measured: band gap 0 eV (P63/mmc, a metal, no gap)."], "structure": {"cell": {"a": 6.849, "c": 5.131}, "sites": [["Ba", "2c", "1/3", "2/3", 0.25], ["Ge", "6h", 0.8746, 0.7492, 0.25]], "relaxed_in": "r²SCAN", "before_relaxation": {"source": "a calculated one from the Materials Project", "space_group": "P6_3/mmc", "cell": {"a": 6.892, "c": 5.076}, "sites": [["Ba", "2c", "1/3", "2/3", 0.25], ["Ge", "6h", 0.8746, 0.7492, 0.25]]}}, "notes_on_the_results": {"notes": ["Learned potentials relaxed some other structures of this formula and put them higher, and DFT didn't calculate them, so one may still be lower. The nearest are in space groups I4/mmm and R-3m, and are estimated to lie about 55 and 95 meV per atom higher.", "The relaxed crystal is itself among the listed phases, one from the Materials Project, and the Materials Project or the COD lists a sample in its space group.", "No moments survive from a start with parallel spins."]}, "run_times": {"relaxation_and_ground_state": ["r²SCAN single point, 4 runs (8 atoms): from 3 s (175 k-points, light settings) to 12 s (490 k-points) on 4 vCPUs (AMD EPYC), summing to 32 s.", "r²SCAN relaxation (8 atoms, 288 k-points, 5 steps): 12 s on 4 vCPUs (AMD EPYC).", "r²SCAN relaxation (8 atoms, 490 k-points, 7 steps): 11 s on 16 vCPUs (AMD EPYC).", "r²SCAN single point with band energies (8 atoms, 288 k-points, bands at 116 k-points): 10 s on 16 vCPUs (AMD EPYC).", "Together these used 8.5 vCPU-minutes."]}}